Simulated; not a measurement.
{"formula": "RbKAsH", "space_group": "Cm", "property": "Bader charges", "method": {"name": "r²SCAN+rVV10, with Bader's analysis of the density", "program": "our DFT code", "known_error": "In our tests on over 100 crystals, our DFT code's and VASP's mean charges of an element differed by 0.01 e in the median, and by about 0.3 e at most, in perchlorates, where our DFT code's match a calculation with all the electrons."}, "notes": ["A Bader charge is not an oxidation state: in a salt it's usually smaller, and in an alloy it also counts how the atoms share the space.", "Our own script averages the atoms' charges, and gives any maximum of the density on a bond between two like atoms of a non-metal or metalloid to those atoms.", "The remaining notes are on the crystal's structure and ground state.", "The gap in r²SCAN+rVV10 is typically 20 to 30% too narrow, by our tests."], "structure": {"cell": {"a": 9.987, "b": 5.88, "c": 5.321, "beta": 120.73}, "sites": [["Rb", "2a", 0, 0, 0], ["K", "2a", 0.4552, 0, 0.4541], ["As", "2a", 0.7351, 0, 0.2669], ["H", "2a", 0.711, 0, 0.9582]], "relaxed_in": "r²SCAN+rVV10", "starting_structure": "a calculated one from the Alexandria database"}, "values": {"mean_charges_e": {"Rb": 0.73, "K": 0.77, "As": -1.09, "H": -0.41}, "mean_basin_volumes_Å3": {"Rb": 33.0, "K": 26.2, "As": 53.6, "H": 12.1}}, "ground_state": {"method": "r²SCAN+rVV10", "program": "our DFT code", "energy_above_hull_meV_per_atom": 27, "magnetic_order": "none"}, "notes_on_the_results": {"notes": ["The basins leave out 7% of the cell, where the density is under 0.001 electrons per bohr³."]}, "run_times": {"this_property": ["Our DFT code, r²SCAN+rVV10 single point with Bader charges (4 atoms, 300 k-points): 30 s on 4 vCPUs (Intel Xeon)."]}}